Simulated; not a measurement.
{"reaction": "[SiO(OH)₃]⁻ + C₆H₆O ⇌ [SiO(C₆H₅O)(OH)₂]⁻ + H₂O", "what": "Exchange of hydroxide, oxide or water for C₆H₆O, to give Si(IV) with 1 × phenolate, at a net charge of −1", "ligand": {"name": "phenolate", "as_a_neutral_molecule": "C₆H₆O", "SMILES_without_its_movable_protons,_and_with_its_donors_numbered": "[O-:1]c1ccccc1"}, "about": "An equilibrium in water at 25 °C and infinite dilution, of the sort that decides what wet etches, cleans and polishes dissolve and keep in solution. A complex here has one central atom, and is given in its lowest form found, with whatever number of bound waters that has. Ions and ligands are crossed to fill series, so many of these species would really precipitate, polymerise or react further, or form too slowly to be seen, and none of that is considered.", "series": ["Exchange of hydroxide, oxide or water for C₆H₆O, to give M(IV) with 1 × phenolate, at a net charge of −1", "Exchange of hydroxide, oxide or water for L, with a charge of 0, to give Si(IV) with 1 × L, at a net charge of −1", "Exchange of hydroxide, oxide or water for C₆H₆O, to give Si(IV) with n × phenolate, at a net charge of −1", "Exchange of hydroxide, oxide or water for C₆H₆O, to give Si(IV) with 1 × phenolate, at a net charge of q"], "method": {"solvent": "There are two models of the water, both inside a continuum. The fuller one gives each solute 12 explicit outer waters, beyond any that are bound to its centre. The other has no outer waters. The continuum has no hydrogen bonds, and hydrates small or highly charged ions too weakly, so without outer waters a reaction that neutralises charge is often too favourable by many powers of ten.", "structures": "The learned potential OrbMol-v2, with a cheap continuum and corrections from DFT, searched the number of bound waters, the donors, the protons' places, the shape and the conformation. The lowest forms were then relaxed in B3LYP-D4 by PySCF, in C-PCM water with SMD's radii, with def2-SVP on H to F, def2-TZVP on heavier atoms (less the main groups' f functions), and diffuse functions on N, chalcogens and halogens. They were ranked by their free energy in ωB97M-V, the main method, less 8 kJ/mol for each bound water, which is our estimate of its gain from outer waters. The lowest was given outer waters, as were any close second and any likely form with one or two more bound waters, which may last only among outer ones. The lowest of those was then taken, by that method and the potential's vibrations, or by DFT's own where those were in doubt. It's used in every method. The model with no outer waters uses the form from which that cluster was begun, which needn't be its own lowest. Except under its clusters, a species is described below as it is with no outer waters.", "outer_waters": "The learned potential searched about 250 arrangements of the outer waters on that form, and B3LYP-D4 relaxed the whole of the likeliest cluster in which the solute keeps its protons and ligands. Its vibrations are from one-sided differences of DFT's forces, less the potential's estimate of their anharmonic error. A solute X has the chemical potential of X(H₂O)₁₂, less that of (H₂O)₁₂ at a twelfth of the liquid's concentration. One minimum so stands for the liquid's many arrangements. Bound waters may come off as it relaxes, which leaves more than 12 outer ones, and those further ones are subtracted at water's own chemical potential. The solute's conformation isn't searched again among the waters, so it may keep an inner hydrogen bond that they would really open. A free ligand, or an ion with only water's ligands, usually has the mean of two or three independent searches. Any CCSD(T) value with outer waters is ωB97M-V's, plus what CCSD(T) changes in the reaction without them, in which each proton is for this counted as H₃O⁺ less H₂O. There is none if a species has another form among the waters.", "free_energies": "All methods share the terms for nuclear motion: a rigid rotor with B3LYP-D4's unscaled harmonic vibrations, from differences of its forces, with Grimme's free-rotor entropy for modes under about 100 cm⁻¹. Small imaginary wavenumbers, which waters' nearly free turns often give, count as real. The terms include the spin's multiplicity and the symmetry number, which for a complex and its clusters is that of its donors on the nearest ideal polyhedron, halved if it's chiral and its ligand isn't. A linear complex has the whole molecule's, if that is larger. Other forms, conformers and orbital degeneracy aren't counted. Solutes are at 1 mol/L, and water is the pure liquid.", "energies": "Final energies are single points by PySCF, in the def2-TZVPD basis with density fitting, in SMD's continuum of water at 25 °C, with SMD18's radii for Br and I and at least 2 Å for each metal. Elements past Kr have def2's scalar-relativistic core potentials, and there is no other relativity, no spin–orbit coupling and no counterpoise correction. The second continuum is C-PCM, with 1.2 times the van der Waals radii (1.32 Å for H, and at least 2.4 Å for metals) and no surface tensions. The values in a vacuum are on the same structures. There most ions with two or more negative charges don't bind their last electrons, which only the basis holds in. CCSD(T) is a composite estimate of its basis limit in a vacuum, with ωB97M-V's solvation energy added: Hartree–Fock in quadruple zeta, MP2's correlation extrapolated from triple and quadruple zeta (both by PySCF), and Psi4's DLPNO-CCSD(T) less its local MP2 in triple zeta, with its normal cut-offs, but for a tight one on pairs and looser ones on triples. The bases are jun-cc-pV(n+d)Z for H, B to F and Al to Cl, cc-pwCVnZ for the d block, and aug-cc-pwCVnZ less its highest diffuse shell for the heavier p block, with core potentials from Cu on. The d block's outer cores and the heavier p block's d shells are correlated, and other cores are frozen. On 14 small reactions of ours, the local approximation was 0.014 eV (0.6% of their mean size) from canonical CCSD(T) on average, and at most 0.04 eV (3%), and bound every complex a little too weakly.", "water": "With outer waters, a water molecule's chemical potential is the step from (H₂O)₁₂ to (H₂O)₁₃, by the means of about 16 searches of each. Without them, it's that of one molecule in the continuum, at 55.34 mol/L.", "properties": "Charges, spins and Wiberg's bond orders are of ωB97M-V's orbitals in SMD, in intrinsic atomic orbitals that are built on the free atoms' Hartree–Fock orbitals. The frontier levels are that calculation's too, where the lowest empty one is often a diffuse state, and the dipole is about the centre of mass.", "tests": "Of 464 species that were searched again with twice the starts, 13 came out over 14 kJ/mol lower with outer waters, which is 2.5 powers of ten in a constant, and 13 as much higher. The largest fall was 25 kJ/mol. Of 925 searches of outer waters on ions that had several, 1 ended over 25 kJ/mol above their middle one, or the lower of two. Such a stray is left out, but wouldn't be noticed in a complex with a ligand, which nearly always has only one. In 189 reactions with no outer waters, ωB97M-V/def2-QZVPPD was 2.9 kJ/mol from the main method on average (4.2% of their free energies' mean size). In 189 reactions with no outer waters, ωB97M-V by Psi4 was 0.9 kJ/mol from the main method on average (1.3% of their free energies' mean size).", "runs": "The runs below include those on rival forms, whose warnings needn't apply to the forms that are used."}, "results": [{"model": "with 12 outer waters", "equation": "[SiO(OH)₃]⁻ + C₆H₆O ⇌ [SiO(C₆H₅O)(OH)₂]⁻ + H₂O", "known_error": "We found too few measured constants of this sort to check it. As a rough guide, this is the check of our binding constants. Against 553 binding constants that were measured, or follow from measured constants, ωB97M-V's values with 12 outer waters were 2.5 powers of ten off on average (50% of their mean size), with a mean error of +1.8.", "scatter": "Independent searches of one solute's outer waters scatter by about 6 kJ/mol, which here is a standard deviation of about 1.4 in the value.", "log₁₀ K of exchange": {"ωB97M-V": -1.6, "PBE0-D3(BJ)": -1.7, "r²SCAN-D4": -1.7, "CCSD(T)": -1.3}, "agreement": "The 4 methods agree in sign, and span 0.4, or 25% of ωB97M-V's value. They share the structures and the model of the water, whose errors aren't in that spread."}, {"model": "with no outer waters", "equation": "[SiO(OH)₃]⁻ + C₆H₆O ⇌ [SiO(C₆H₅O)(OH)₂]⁻ + H₂O", "known_error": "We found too few measured constants of this sort to check it. As a rough guide, this is the check of our binding constants. Against 553 binding constants that were measured, or follow from measured constants, ωB97M-V's values with no outer waters were 9.3 powers of ten off on average (185% of their mean size), with a mean error of +9.3.", "log₁₀ K of exchange": {"ωB97M-V": -2.7, "PBE0-D3(BJ)": -2.8, "r²SCAN-D4": -2.8, "LC-ωPBE-D3(BJ)": -2.6, "CCSD(T)": -2.5}, "agreement": "The 5 methods agree in sign, and span 0.3, or 11% of ωB97M-V's value. They share the structures and the model of the water, whose errors aren't in that spread.", "in_another_continuum": {"ωB97M-V in C-PCM": -2.2}}], "free_energy's_parts_kJ_per_mol": {"ωB97M-V energy in a vacuum": -22.4, "ωB97M-V SMD solvation": 20.8, "B3LYP-D4 nuclear motion, with spin and symmetry": 17.2, "total with no outer waters": 15.6, "ωB97M-V change to the model with outer waters": -6.5, "total with 12 outer waters": 9.1}, "species": [{"species": "[SiO(OH)₃]⁻", "spin": "singlet", "coordination_number": 4, "shape": "tetrahedral", "bonds_to_the_centre": [{"donor": "O", "B3LYP-D4_lengths_Å": [1.571], "ωB97M-V_bond_orders": [1.11]}, {"donor": "OH", "B3LYP-D4_lengths_Å": [1.67, 1.67, 1.68], "ωB97M-V_bond_orders": [0.67, 0.67, 0.66]}], "ωB97M-V_charges_e": {"Si": 1.86, "OH, on average": -0.54, "O": -1.24}, "most_positive_proton": {"on": "O", "ωB97M-V_charge_e": 0.41, "B3LYP-D4_bond_length_Å": 0.968}, "ωB97M-V_levels_eV": {"highest filled": -9.656, "lowest empty": 0.748}, "ωB97M-V_dipole_D": 3.57, "ωB97M-V_SMD_solvation_energy_kJ_per_mol": -329.1, "CCSD_T1_diagnostic": 0.0133, "B3LYP-D4_zero_point_energy_kJ_per_mol": 117.5, "symmetry_number": 3, "searched": {"relaxations by the learned potential": 264, "constitutions ranked by DFT": 7, "forms that DFT began to relax": 6}, "other_forms": [{"form": "[Si(OH)₅]⁻", "spin": "singlet", "shape": "trigonal bipyramidal", "donors": {"OH": 5}, "free_energy_above_it_with_no_outer_waters_kJ_per_mol": {"ωB97M-V": 16.2, "PBE0-D3(BJ)": 18.6, "r²SCAN-D4": 14.7, "LC-ωPBE-D3(BJ)": 17.8}}], "forms_compared_with_outer_waters": {"about": "Each is from its own search, and as DFT left it. Their free energies are by ωB97M-V and the learned potential's vibrations, and are unsure by about 10 kJ/mol. ", "forms": [{"form": "[SiO(OH)₃]⁻", "spin": "singlet", "shape": "tetrahedral", "donors": {"OH": 3, "O": 1}, "free_energy_kJ_per_mol": 0}, {"form": "[Si(OH)₅]⁻", "spin": "singlet", "shape": "trigonal bipyramidal", "donors": {"OH": 5}, "free_energy_kJ_per_mol": 39}]}, "its_clusters_with_outer_waters": [{"hydrogen_bonds_given_to_the_outer_waters": 3, "hydrogen_bonds_taken_from_them": 6, "ωB97M-V_charge_on_them_e": -0.25, "B3LYP-D4_bonds_to_the_centre_Å": {"O": [1.594], "OH": [1.651, 1.658, 1.659]}, "ωB97M-V_chemical_potential_less_that_with_no_outer_waters_kJ_per_mol": -25.1}, {"hydrogen_bonds_given_to_the_outer_waters": 3, "hydrogen_bonds_taken_from_them": 6, "ωB97M-V_charge_on_them_e": -0.25, "B3LYP-D4_bonds_to_the_centre_Å": {"O": [1.597], "OH": [1.651, 1.655, 1.659]}, "ωB97M-V_chemical_potential_less_that_with_no_outer_waters_kJ_per_mol": -25.3}]}, {"species": "C₆H₆O", "spin": "singlet", "most_positive_proton": {"on": "O", "ωB97M-V_charge_e": 0.419, "B3LYP-D4_bond_length_Å": 0.97}, "ωB97M-V_most_negative_donor's_charge_e": -0.57, "ωB97M-V_levels_eV": {"highest filled": -8.625, "lowest empty": 1.173}, "ωB97M-V_dipole_D": 1.96, "ωB97M-V_SMD_solvation_energy_kJ_per_mol": -23.2, "CCSD_T1_diagnostic": 0.0111, "B3LYP-D4_zero_point_energy_kJ_per_mol": 273.9, "symmetry_number": 1, "searched": {"relaxations by the learned potential": 132, "constitutions ranked by DFT": 1, "forms that DFT began to relax": 1}, "its_clusters_with_outer_waters": [{"hydrogen_bonds_given_to_the_outer_waters": 1, "hydrogen_bonds_taken_from_them": 2, "ωB97M-V_charge_on_them_e": 0.02, "ωB97M-V_chemical_potential_less_that_with_no_outer_waters_kJ_per_mol": 15.0}, {"hydrogen_bonds_given_to_the_outer_waters": 1, "hydrogen_bonds_taken_from_them": 2, "ωB97M-V_charge_on_them_e": 0.0, "ωB97M-V_chemical_potential_less_that_with_no_outer_waters_kJ_per_mol": 13.9}, {"hydrogen_bonds_given_to_the_outer_waters": 1, "hydrogen_bonds_taken_from_them": 2, "ωB97M-V_charge_on_them_e": 0.0, "ωB97M-V_chemical_potential_less_that_with_no_outer_waters_kJ_per_mol": 15.1}]}, {"species": "[SiO(C₆H₅O)(OH)₂]⁻", "spin": "singlet", "coordination_number": 4, "shape": "tetrahedral", "bonds_to_the_centre": [{"donor": "phenolic O of C₆H₅O", "B3LYP-D4_lengths_Å": [1.691], "ωB97M-V_bond_orders": [0.6]}, {"donor": "O", "B3LYP-D4_lengths_Å": [1.563], "ωB97M-V_bond_orders": [1.12]}, {"donor": "OH", "B3LYP-D4_lengths_Å": [1.664, 1.665], "ωB97M-V_bond_orders": [0.68, 0.69]}], "ωB97M-V_charges_e": {"Si": 1.86, "C₆H₅O": -0.58, "OH, on average": -0.53, "O": -1.23}, "most_positive_proton": {"on": "O", "ωB97M-V_charge_e": 0.412, "B3LYP-D4_bond_length_Å": 0.968}, "ωB97M-V_levels_eV": {"highest filled": -8.511, "lowest empty": 0.831}, "ωB97M-V_dipole_D": 11.02, "ωB97M-V_SMD_solvation_energy_kJ_per_mol": -300.8, "CCSD_T1_diagnostic": 0.0127, "B3LYP-D4_zero_point_energy_kJ_per_mol": 332.1, "symmetry_number": 1, "searched": {"relaxations by the learned potential": 176, "constitutions ranked by DFT": 8, "forms that DFT began to relax": 9}, "other_forms": [{"form": "[Si(C₆H₅O)(OH)₄]⁻", "spin": "singlet", "shape": "trigonal bipyramidal", "donors": {"phenolic O of C₆H₅O": 1, "OH": 4}, "free_energy_above_it_with_no_outer_waters_kJ_per_mol": {"ωB97M-V": 1.5, "PBE0-D3(BJ)": 2.6, "r²SCAN-D4": -2.2, "LC-ωPBE-D3(BJ)": 3.1}}], "B3LYP-D4_harmonic_wavenumbers_cm⁻¹": "27 62 91 165 205 239 269 285 328 358 376 421 447 521 552 624 704 707 776 781 796 841 853 892 903 922 994 1009 1018 1042 1080 1090 1149 1169 1283 1317 1360 1479 1518 1632 1650 3175 3181 3192 3199 3205 3808 3819", "B3LYP-D4_atoms_Å": "Si 0.000 0.000 0.000; O -0.804 1.488 -0.014; C -1.315 2.180 -1.067; C -0.883 1.972 -2.388; C -1.437 2.727 -3.427; C -2.417 3.691 -3.168; C -2.841 3.896 -1.850; C -2.297 3.148 -0.804; H -0.115 1.227 -2.600; H -1.093 2.558 -4.451; H -2.845 4.278 -3.984; H -3.606 4.646 -1.631; H -2.625 3.300 0.227; O 0.192 -0.245 1.635; O -0.717 -1.117 -0.825; O 1.552 0.283 -0.528; H -0.611 -0.441 2.140; H 2.049 0.978 -0.072", "forms_compared_with_outer_waters": {"about": "Each is from its own search, and as DFT left it. Their free energies are by ωB97M-V and the learned potential's vibrations, and are unsure by about 10 kJ/mol. ", "forms": [{"form": "[SiO(C₆H₅O)(OH)₂]⁻", "spin": "singlet", "shape": "tetrahedral", "donors": {"phenolic O of C₆H₅O": 1, "OH": 2, "O": 1}, "free_energy_kJ_per_mol": 0}, {"form": "[Si(C₆H₅O)(OH)₄]⁻", "spin": "singlet", "shape": "trigonal bipyramidal", "donors": {"phenolic O of C₆H₅O": 1, "OH": 4}, "free_energy_kJ_per_mol": 22}]}, "its_clusters_with_outer_waters": [{"hydrogen_bonds_given_to_the_outer_waters": 2, "hydrogen_bonds_taken_from_them": 5, "ωB97M-V_charge_on_them_e": -0.23, "B3LYP-D4_bonds_to_the_centre_Å": {"phenolic O of C₆H₅O": [1.675], "O": [1.585], "OH": [1.647, 1.647]}, "ωB97M-V_chemical_potential_less_that_with_no_outer_waters_kJ_per_mol": -26.1}], "the_first_cluster's_B3LYP-D4_atoms_Å": "Si 0.000 0.000 0.000; O -0.599 1.334 -0.817; C -0.381 1.746 -2.095; C 0.517 1.095 -2.957; C 0.696 1.570 -4.260; C -0.009 2.688 -4.717; C -0.902 3.334 -3.853; C -1.089 2.869 -2.550; H 1.074 0.222 -2.615; H 1.397 1.055 -4.923; H 0.135 3.053 -5.737; H -1.459 4.210 -4.195; H -1.784 3.366 -1.869; O -0.588 0.215 1.524; O -0.454 -1.359 -0.679; O 1.633 0.209 0.047; H -1.079 -0.555 1.937; H 2.100 0.172 0.926; O 2.949 0.100 2.385; H 2.876 -0.849 2.655; H 2.301 0.600 2.936; O -0.712 -2.250 -3.142; H -0.616 -1.825 -2.237; H -1.524 -1.878 -3.515; O 0.536 -3.739 -0.115; H 0.138 -4.286 -0.827; H 0.200 -2.812 -0.306; O 3.216 -3.417 0.334; H 2.274 -3.587 0.087; H 3.472 -2.618 -0.189; O -0.691 -4.872 -2.368; H -1.595 -5.182 -2.209; H -0.792 -3.949 -2.718; O -2.801 -2.411 -0.017; H -1.931 -2.013 -0.314; H -2.737 -3.350 -0.246; O 2.751 -2.584 2.847; H 3.384 -2.985 3.461; H 3.003 -2.916 1.938; O -1.872 -1.881 2.553; H -2.326 -2.158 1.723; H -1.139 -2.539 2.655; O 5.251 0.376 0.880; H 4.492 0.351 1.509; H 5.975 -0.073 1.343; O 0.817 1.358 3.570; H 0.255 1.022 2.828; H 0.797 2.323 3.485; O 0.177 -3.716 2.616; H 1.045 -3.315 2.842; H 0.239 -3.846 1.639; O 3.812 -1.083 -1.056; H 2.957 -0.647 -0.840; H 4.443 -0.621 -0.460"}], "run_times": ["a search by a learned potential (OrbMol-v2, with a cheap continuum), with single points by B3LYP-D4 in C-PCM water in PySCF, 3 runs (3 to 13 atoms): 18 to 106 s each on 8 vCPUs (AMD EPYC).", "relaxation of the likeliest forms by B3LYP-D4 in C-PCM water, in PySCF, 3 runs (3 to 13 atoms): 17 to 200 s each on 4 vCPUs (AMD EPYC).", "a search by a learned potential (OrbMol-v2, with a cheap continuum), with single points and forces by B3LYP-D4 in C-PCM water in PySCF, 2 runs (14 to 24 atoms): 115 to 631 s each on 8 vCPUs (AMD EPYC).", "vibrations by B3LYP-D4 in C-PCM water, in PySCF, 4 runs (3 to 13 atoms): 5 to 254 s each on 4 vCPUs (AMD EPYC).", "def2-TZVPD single points in PySCF, in four functionals in SMD water, and in ωB97M-V also in C-PCM and a vacuum, 9 runs (3 to 21 atoms): 11 to 594 s each on 4 vCPUs (AMD EPYC).", "a search for forms with more bound waters by a learned potential (OrbMol-v2, with a cheap continuum), with single points by B3LYP-D4 in C-PCM water in PySCF, 2 runs (14 to 24 atoms): 29 to 88 s each on 8 vCPUs (AMD EPYC, Intel Xeon).", "a search of outer waters by a learned potential (OrbMol-v2, with a cheap continuum), 9 runs (44 to 57 atoms): 500 to 1,015 s each on 32 vCPUs (AMD EPYC, Intel Xeon).", "relaxation with outer waters by B3LYP-D4 in C-PCM water, in PySCF, 9 runs (44 to 57 atoms): 419 to 1,081 s each on 16 vCPUs (AMD EPYC).", "def2-TZVPD single points in PySCF, in three functionals in SMD water, 7 runs (44 to 49 atoms): 587 to 793 s each on 16 vCPUs (AMD EPYC, Intel Xeon).", "vibrations with outer waters by B3LYP-D4 in C-PCM water, in PySCF, 7 runs (44 to 54 atoms): 1,438 to 2,248 s each on 32 vCPUs (AMD EPYC, Intel Xeon).", "relaxation of the likeliest forms by B3LYP-D4 in C-PCM water, in PySCF (21 atoms): 648 s on 8 vCPUs (AMD EPYC).", "vibrations by B3LYP-D4 in C-PCM water, in PySCF, 2 runs (18 to 21 atoms): 278 to 450 s each on 16 vCPUs (AMD EPYC).", "def2-TZVPD single points in PySCF, in three functionals in SMD water, 2 runs (54 to 57 atoms): 676 to 1,081 s each on 32 vCPUs (AMD EPYC)."]}